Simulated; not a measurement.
{"property": "core-level binding energies and their shifts (XPS)", "surface": "bare Al(111)", "species": "H2O (water), adsorbed whole. Its O is bonded to 1 Al of the surface.", "structure_from": "r²SCAN+rVV10 in our DFT code relaxed it, after a search with a learned potential. It's the lowest structure found in which the adsorbate stays whole, and its reactions, which may lead lower, weren't searched for. In that functional it lies at -0.42 eV from the clean slab and the free adsorbate.", "series": ["Core levels after adsorption of the hydrides of C, N, O and F on bare Al(111), changing the element", "Core levels after adsorption of water and the alcohols, ROH, on bare Al(111), changing the group R", "Core levels after adsorption of OHx on bare Al(111), changing the number of H", "Core levels after adsorption of oxidants on bare Al(111), changing the oxidant", "Core levels after adsorption of H2O on the close-packed faces of bare metals, changing the metal"], "slab": "The slab was cut from the bulk crystal, with 4 atomic layers. The lowest 2 are held at the bulk's places. Here its cell has 64 Al, O and 2 H in all, on 1.10 nm², which makes 0.91 of the added species per nm².", "definition": "A binding energy is the energy that takes one electron out of that atom's core shell, with the other electrons relaxed and the nuclei held, as in the main line of an X-ray photoelectron spectrum (XPS). It counts from the Fermi level. For a shift from a gas, the clean face's work function is added. A shift is this line less the other, so that a positive one is a higher binding energy. Its initial-state part is the change in the depth of the shell's Kohn–Sham level without a hole, and its final-state part is the rest, which is negative where the hole is better screened. Satellites, multiplets and vibrations are left out.", "method": "Plane-wave PAW DFT in VASP 6.6.1, in r²SCAN, RPBE and PBEsol, all on that one structure, with a cutoff of 450 eV, real-space projectors, Gaussian smearing of 0.15 eV, a Γ-centred 3×3 mesh, and the Coulomb kernel cut off across the vacuum. The PAW files are Al_GW, O and H. Each energy is the difference of two self-consistent total energies, with and without the hole (ΔSCF). The hole is spherical and has no spin, and the rest of the core is frozen. The runs have no spin. The electron goes to the Fermi level. Our own classical correction, for a charge and its mirror image with the calculated dipole, takes out the repulsion of the hole's periodic images. Charges are Bader's, from critic2, and count the hole's own. They're only a rough guide to a shift, since a hole makes its atom's basin swell, and the border between two atoms of one element moves easily. So a species' gain of Bader electrons overstates what the hole draws from the slab, most of all where its atom is bonded to the surface. A bond here is a distance within about 0.4 Å of the sum of two covalent radii.", "scale": "The calculation gives only differences, so each functional is made to match one measured line of each element, which no shift depends on: O 1s at 539.9 eV in H2O gas (as given by Ozaki et al., 2016); Al 2p3/2 at 72.7 eV from the Fermi level in aluminium (as given by Preobrajenski et al., 2021).", "known_errors": "Our lab check was on faces of metals, clean and with atoms or small molecules. r²SCAN missed 19 measured shifts of the substrate's own top atoms by 0.07 eV on average, or 20% of their mean size (RPBE by 0.06 eV and PBEsol by 0.06 eV), and by 0.1 at most, and had the right sign in 15 of the 15 of 0.2 eV or more. It missed 34 binding energies by 0.20 eV on average, or 0.05% (RPBE by 0.26 eV and PBEsol by 0.27 eV), and by 0.7 at most. In a change of those from one species or surface to another it missed by 0.29 eV, or 23% of the changes' mean size. That met our own marks. It had no case like this one, with such a species on this sort of substrate, so these values' errors may be larger. On the molecules by which we chose the PAW files, r²SCAN's shifts differed on average from those of all-electron PySCF, whose whole core relaxes, by 0.03 eV for O (2%; 8 molecules; 0.05 eV in the final-state part alone) and 0.15 eV for Al (6%; 6 molecules; 0.09 eV in the final-state part alone). In tests on Al, Cu or Ru, a line moved by 0.02 eV on average and 0.07 at most with the holes twice as far apart, at the same coverage (6 holes, in PBEsol); by 0.01 eV on average and 0.02 at most with a finer k-mesh (6 holes, in PBEsol); by 0.04 eV on average and 0.14 at most with a cutoff of 600 eV and exact projectors (6 holes, in r²SCAN). At the top of a tall species the holes' distance moved one by 0.11 eV. No thicker slab of a metal was tested. No shift of a surface species from a free molecule was checked against measurements, and such a one also has the error of the face's vacuum level. The lines are for this coverage, and include the field of the species in the other cells. In three PBEsol tests outside metals, a quarter of the coverage moved a line by 0.14 to 0.37 eV, or 14 to 27% of the species' change to the vacuum level. A line also depends on its structure: bonds 0.02 Å shorter moved one molecule's Hf 4f by 0.22 eV.", "substrate": {"about": "Its own lines are of a hole in a supercell of 64 atoms of the bulk crystal, at the slab's calculated lattice. The scales' crystals have lattices of their own, so even a pure metal's line can differ a little from the one that sets its scale.", "binding_energy_eV": {"Al 2p3/2": {"r²SCAN": 72.65, "RPBE": 72.64, "PBEsol": 72.64}}, "clean_face's_work_function_eV": {"r²SCAN": 4.07, "RPBE": 3.97, "PBEsol": 4.1}, "work_function_with_the_species_in_r²SCAN_eV": 3.56}, "lines": [{"line": "O 1s", "atom": "O1", "which_is": "O in H2O, bonded to 2 H, and to Al of the surface", "atoms_like_it_with_itself": 1, "bond_lengths_ang": {"H": [0.97, 0.97], "surface Al": [2.09]}, "height_over_the_clean_face's_outermost_heavy_atom_ang": 2.3, "binding_energy_eV": {"r²SCAN": 534.29, "RPBE": 534.11, "PBEsol": 534.13}, "shifts": [{"from": "free H2O's O bonded to 2 H", "eV": {"r²SCAN": -1.54, "RPBE": -1.82, "PBEsol": -1.67}, "initial-state_part_in_r²SCAN_eV": 2.58, "final-state_part_in_r²SCAN_eV": -4.12}], "in_r²SCAN": {"bader_charge_without_and_with_the_hole_e": [-1.38, -1.12], "species'_gain_of_bader_electrons_with_the_hole": 0.69, "correction_for_the_hole's_images_already_included_eV": 0.0}}, {"line": "Al 2p3/2", "atom": "Al2", "which_is": "surface Al bonded to 9 Al, and to O of the species", "atoms_like_it_with_itself": 1, "bond_lengths_ang": {"Al": "2.82 to 2.98", "species O": [2.09]}, "height_over_the_clean_face's_outermost_heavy_atom_ang": 0.2, "binding_energy_eV": {"r²SCAN": 73.17, "RPBE": 73.17, "PBEsol": 73.16}, "shifts": [{"from": "the substrate's own line", "eV": {"r²SCAN": 0.52, "RPBE": 0.52, "PBEsol": 0.51}, "initial-state_part_in_r²SCAN_eV": 0.53, "final-state_part_in_r²SCAN_eV": -0.01}], "in_r²SCAN": {"bader_charge_without_and_with_the_hole_e": [0.49, -0.8], "correction_for_the_hole's_images_already_included_eV": 0.0}}], "agreement_of_the_functionals": {"shifts_whose_sign_they_agree_on": 2, "shifts_whose_sign_they_disagree_on": 0, "their_mean_span": "0.15 eV, or 14% of the shifts' mean size"}, "clean_face's_top_atoms'_binding_energies_in_r²SCAN_eV": ["Al bonded to 9 Al, 0.0 Å deep: 72.58", "Al bonded to 12 Al, 2.3 Å deep: 72.63"], "structure": {"about": "In Å, with z along the outward normal. The atoms with lines are numbered, and the rest of the species and the slab's nearest atoms follow.", "cell_ang": [[11.281, 0.0, 0.0], [-5.641, 9.77, 0.0], [0.0, 0.0, 20.0]], "atoms": ["O1 0.00 0.00 0.00", "Al2 -0.03 0.01 -2.09", "H 0.78 0.50 0.30", "H 0.12 -0.91 0.30", "Al -1.42 2.46 -2.30", "Al -2.84 0.00 -2.30", "Al -1.43 -2.44 -2.29", "Al 1.40 2.45 -2.29", "Al 1.41 -2.45 -2.28", "Al 2.82 0.00 -2.28", "Al -1.40 0.81 -4.60", "Al 0.00 -1.61 -4.59", "Al 1.39 0.80 -4.59"]}, "run_times": ["the ground state of a slab in VASP, in PBEsol and then RPBE and then r²SCAN (67 atoms): 378 s on 16 vCPUs (AMD EPYC).", "a core hole of a slab in VASP, in PBEsol and then RPBE and then r²SCAN, 2 runs (67 atoms): 502 to 548 s each on 16 vCPUs (AMD EPYC)."]}